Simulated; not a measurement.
{"subject": "Diffusion of one Ti adatom on Al(111) under 3% of biaxial compression", "series": ["Adatoms on Al(111) under 3% of biaxial compression, in which the adatom changes", "Ti adatoms on Al(111), under strain, in which the biaxial strain changes"], "substrate": "The cell has Al₆₄ and one adatom, in 10.95 × 10.95 Å at 60°, and is 22.4 Å high. It was cut from the fcc crystal (a = 3.990 Å in r²SCAN+rVV10), with close-packed rows along x, and its lowest 32 atoms are held. The clean slab was relaxed in each semilocal method, also from one random shake, which found nothing lower by over 0.02 eV. No other reconstruction was tried, whatever the real face does.", "method": {"r²SCAN+rVV10": "Plane-wave PAW in the DFT code, with a cutoff of 450 eV (the middle of a smooth one), 3 × 3 k-points centred on Γ, Gaussian smearing of 0.15 eV extrapolated to zero, and a dipole correction. Spin is collinear, with a free moment. Each site and saddle is converged to 0.03 eV/Å on DFT's own forces, and each saddle's DFT curvature along its path is negative or nearly zero, unless a doubt says otherwise. Forces had an SCF tolerance of 1e-6 eV an atom, which is looser than the default. Each energy had the default, and the program's search for lower electronic states.", "PBEsol": "Converged in the same way at its own lattice constant (+0.6%), with a cutoff of 420 eV. r²SCAN+rVV10's points didn't give its barriers, so it had a search of its own, from those paths.", "RPBE": "Converged in the same way at its own lattice constant (+1.9%), with a cutoff of 420 eV. Its points began at r²SCAN+rVV10's, and it had no search of its own for other sites or paths.", "search": "The learned potential PET-MAD-S v1.6.0 and then PET-OMAD-S v1.0.0, corrected to this case's 23 r²SCAN+rVV10 points, proposed the structures. From 6 unlike places it found 2 sites and traced 1 path between sites, and 1 exchange with one surface atom, of which DFT followed the lowest if it came within about 0.6 eV of the hops. Every energy here is DFT's, but which sites a saddle joins, and the stability of each point in other directions, rest on that corrected potential. An exchange that DFT didn't follow can still end far below the adatom's lowest site.", "left_out": "The energies have no zero-point or thermal part, and no spin–orbit coupling. The cell is neutral, and the surface has no defects but those named."}, "known_errors": ["No measurement on a strained, capped, alloyed or partly covered metal was compared. Against 87 measured barriers on flat faces, mostly of metals, r²SCAN+rVV10's median error is 26% (0.08 eV), more often too high than too low, which misses our mark of 20%. Between cases that share an adatom or a substrate and differ by over 0.1 eV, it has the right order in 169 of 186 pairs, with a mean error of 47% of the mean difference. The measurements have errors too, and those of different laboratories sometimes differ severalfold. On the 67 that all three have, the median errors are 25% in r²SCAN+rVV10, 26% in PBEsol and 19% in RPBE.", "Against 26 measured adsorption energies of metal atoms, nearly all on metals, r²SCAN+rVV10's median error is 26% (0.53 eV; always guessing the measured median gives 15%), and it binds too strongly in 21. That misses our mark of 10%.", "A harder search from other starts, begun on another potential, was made for 24 random cases of this sort. It changed none of 31 barriers by over 0.03 eV, and 2 more had a value in only one of the searches. Rearranged structures are only met by chance, and it met one over 0.1 eV below the usual search's lowest in 1 of those cases. In one its lowest site was 1.6 eV (20%) higher.", "In 15 random cases on flat metals, two more layers with a finer k-mesh and more vacuum changed barriers by a mean of 0.01 eV (2% of their mean size) and at most 0.03 eV, and adsorption energies by a mean of 0.04 eV (1% or less of their mean size) and at most 0.14 eV. In 1 case the larger cell gave no barrier. In one more the two cells' lowest sites were unlike structures, 2.8 eV apart.", "In 11 random cases on flat metals, a wider cell changed barriers by a mean of 0.01 eV (3% of their mean size) and at most 0.07 eV, and adsorption energies by a mean of 0.04 eV (1% of their mean size) and at most 0.11 eV. In one more the two cells' lowest sites were unlike structures, 1.1 eV apart."], "meanings": "An adsorption energy is from the clean slab and the free atom, and is negative where the atom binds. A barrier for hopping is the highest saddle on the lowest route that was found from the adatom's lowest site to a copy of it, less that site's energy. A structure counts as rearranged, and not as a site, if an atom of the slab has left its place, or if the adatom lies over 2 Å below where it would touch the slab from above (by covalent radii).", "energies_eV": {"barrier for hopping, in the easiest direction": {"r²SCAN+rVV10": 0.074, "PBEsol": 0.234, "RPBE": 0.141}, "adsorption energy": {"r²SCAN+rVV10": -2.779, "PBEsol": -3.821, "RPBE": -2.982}}, "agreement_between_methods": ["The barrier for hopping spans 0.160 eV among these 3 methods, or 107% of their mean size.", "The adsorption energy spans 1.042 eV among these 3 methods, or 33% of their mean size.", "They agree on the sign of each energy that more than one of them gives."], "rates_per_second": {"about": "At 25, 100, 250 and 400 °C, for crossing one copy of that saddle from the site that its barrier counts from, by transition-state theory with no tunnelling or recrossing. Every method takes r²SCAN+rVV10's prefactors, which treat the adatom alone, on a held slab, as a quantum harmonic oscillator. The prefactors haven't been checked against measurements, and an error of 0.1 eV in a barrier changes a rate 49-fold at 25 °C and 5.6-fold at 400 °C.", "hopping, in the easiest direction": {"prefactor": "3.4e12, 3.3e12, 3.3e12, 3.3e12 (from vibrations of 2.7, 2.7 and 7.1 THz at the site, and 2.4 and 6.5 THz across the saddle)", "note": "The barrier is under 3 kT from 25 °C in r²SCAN+rVV10, and from 400 °C in RPBE. The motion is then no longer by separate hops, and the rate is only a scale.", "r²SCAN+rVV10": "1.9e11, 3.3e11, 6.4e11, 9.2e11", "PBEsol": "3.7e8, 2.3e9, 1.8e10, 5.9e10", "RPBE": "1.4e10, 4.2e10, 1.5e11, 2.9e11", "fastest_over_slowest": "5.1e2, 1.4e2, 35, 16"}}, "routes_in_r²SCAN+rVV10": {"barrier for hopping, in the easiest direction": "Routes of this height span the whole plane. On the corrected potential one of them has 2 moves, of 1.4 and 1.4 Å, and advances by (1.4, -2.4) Å."}, "sites_and_saddles_in_r²SCAN+rVV10": {"lowest site": {"place": "the site atop an atom", "nearest_neighbours_A": "1 Al at 2.38", "height_over_the_clean_slab's_outermost_atom_A": 1.78, "most_displaced_atom_of_the_slab": "Al, by 0.61 Å", "adatom's_Hirshfeld_moment_muB": 1.54, "cell's_moment_muB": 1.52, "change_in_the_work_function_eV": -0.36, "atoms_around_the_adatom_A": "Ti 0.00 0.00 0.00; Al 0.00 0.00 -2.38; Al -1.34 2.31 -1.40; Al 1.33 2.31 -1.41; Al 2.67 0.00 -1.41; Al 1.33 -2.31 -1.40; Al -1.34 -2.31 -1.40; Al -2.67 0.00 -1.40"}, "saddle of the hop": {"energy_over_the_lowest_site_eV": 0.074, "place": "0.5 Å from the site atop an atom", "nearest_neighbours_A": "1 Al at 2.43, 2 Al at 2.80", "height_over_the_clean_slab's_outermost_atom_A": 1.86, "most_displaced_atom_of_the_slab": "Al, by 0.50 Å", "adatom's_Hirshfeld_moment_muB": 1.82, "cell's_moment_muB": 1.89, "change_in_the_work_function_eV": -0.48, "adatom's_rough_share_of_the_motion_along_the_path": 0.63, "atoms_around_the_adatom_A": "Ti 0.00 0.00 0.00; Al -0.01 -0.60 -2.36; Al 1.34 1.83 -1.64; Al -1.35 1.83 -1.63; Al 2.65 -0.51 -1.53; Al -2.67 -0.52 -1.54; Al 1.35 -2.88 -1.69; Al -1.37 -2.88 -1.69"}, "other site 1": {"energy_over_the_lowest_site_eV": 0.005, "place": "0.3 Å from a bridge", "nearest_neighbours_A": "1 Al at 2.58, 1 Al at 2.59, 1 Al at 2.77, 1 Al at 3.06", "height_over_the_clean_slab's_outermost_atom_A": 1.97, "most_displaced_atom_of_the_slab": "Al, by 0.28 Å", "adatom's_Hirshfeld_moment_muB": 2.07, "cell's_moment_muB": 2.3, "change_in_the_work_function_eV": -0.69, "atoms_around_the_adatom_A": "Ti 0.00 0.00 0.00; Al -0.97 1.12 -2.12; Al 0.49 -1.40 -2.12; Al 1.79 1.03 -1.84; Al -2.20 -1.28 -1.70; Al 0.45 3.44 -1.90; Al 3.20 -1.34 -1.90"}}, "in_the_other_searches": {"PBEsol": {"lowest site": {"place": "the site atop an atom", "nearest_neighbours_A": "1 Al at 2.36", "size_of_the_adatom's_moment_muB": 0.0}, "saddle of the easiest hop": {"place": "0.4 Å from a bridge", "nearest_neighbours_A": "1 Al at 2.47, 1 Al at 2.60, 1 Al at 2.72, 1 Al at 2.90", "size_of_the_adatom's_moment_muB": 1.4}}}, "clean_surface": {"work_function_eV": {"r²SCAN+rVV10": 4.14, "PBEsol": 4.13, "RPBE": 4.01}}, "free_atom": {"moment_muB": {"r²SCAN+rVV10": 4.0, "PBEsol": 4.0, "RPBE": 3.7}, "note": "Each is that method's lowest state, while the real atom has 2 unpaired electrons (by ASE's table)."}, "notes_on_the_results": {"doubts": ["The methods give the adatom unlike spins at its lowest site, with 1.5 μB in r²SCAN+rVV10, 0.0 μB in PBEsol and 0.5 μB in RPBE."]}, "run_times": ["r²SCAN+rVV10 relaxation of a bulk metal in the DFT code (1 atoms): 7 s on 8 vCPUs (AMD EPYC).", "r²SCAN+rVV10 relaxation of a clean slab (64 atoms): 68 s on 16 vCPUs (AMD EPYC).", "search for sites and paths on the learned potential PET-MAD-S v1.6.0 (65 atoms): 321 s on 8 vCPUs (AMD EPYC).", "r²SCAN+rVV10 single points that steer the search in the DFT code, 7 runs (65 atoms): 10 to 14 s each on one H100.", "search for sites and paths on the learned potential PET-OMAD-S v1.0.0, corrected to the DFT points so far, 6 runs (65 atoms): 69 to 285 s each on 8 vCPUs (AMD EPYC, Intel Xeon).", "r²SCAN+rVV10 points that settle a minimum, and its search for lower states, in the DFT code, 2 runs (65 atoms): 25 to 30 s each on one H100.", "r²SCAN+rVV10 points that settle a saddle, and its search for lower states, in the DFT code, 2 runs (65 atoms): 26 to 68 s each on one H100.", "r²SCAN+rVV10 single point of a clean slab, with the search for lower states, in the DFT code (64 atoms): 329 s on 16 vCPUs (Intel Xeon).", "r²SCAN+rVV10 states of a free atom in the DFT code (1 atoms): 146 s on 8 vCPUs (AMD EPYC).", "r²SCAN+rVV10 single points for the adatom's vibrations in the DFT code, 2 runs (65 atoms): 22 to 23 s each on one H100.", "PBEsol relaxation of a bulk metal in the DFT code (1 atoms): 5 s on 8 vCPUs (AMD EPYC).", "PBEsol relaxation of a clean slab, 2 runs (64 atoms): 31 to 43 s each on 16 vCPUs (AMD EPYC, Intel Xeon).", "PBEsol single point of a clean slab, with the search for lower states, in the DFT code (64 atoms): 60 s on 16 vCPUs (AMD EPYC).", "PBEsol states of a free atom in the DFT code (1 atoms): 24 s on 8 vCPUs (AMD EPYC).", "PBEsol points that settle a minimum, and its search for lower states, in the DFT code, 2 runs (65 atoms): 23 to 30 s each on one H100.", "PBEsol points that settle a saddle, and its search for lower states, in the DFT code (65 atoms): 48 s on one H100.", "PBEsol single points that steer the search in the DFT code (65 atoms): 11 s on one H100.", "RPBE relaxation of a bulk metal in the DFT code (1 atoms): 6 s on 8 vCPUs (AMD EPYC).", "RPBE relaxation of a clean slab, 2 runs (64 atoms): 24 to 107 s each on 16 vCPUs (Intel Xeon).", "RPBE single point of a clean slab, with the search for lower states, in the DFT code (64 atoms): 262 s on 16 vCPUs (Intel Xeon).", "RPBE states of a free atom in the DFT code (1 atoms): 65 s on 8 vCPUs (AMD EPYC).", "RPBE points that settle a minimum, and its search for lower states, in the DFT code, 2 runs (65 atoms): 24 to 25 s each on one H100.", "RPBE points that settle a saddle, and its search for lower states, in the DFT code (65 atoms): 33 s on one H100."]}